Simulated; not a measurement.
{"formula": "VOF", "space_group": "C2", "property": "magnetic ground state among collinear orders", "method": {"name": "r²SCAN+U (U = 1 eV on V)", "program": "dft", "known_error": "On oxides and halides with a U in our tests, it told rightly whether a magnet has a net moment or is an antiferromagnet in 158 of 184, missed measured ordered moments by 0.3 μB on average, and gave an order to 10 of 11 that really have none. Its competing phases and elements may have used any of our builds. Put on one zero, their energies agreed within 0.13 meV per atom in nine of ten, but about one magnetic run in fifty ended in another state."}, "notes": ["The moments are spins alone, and a site's is that within a sphere whose radius is about 0.4 of its atom's shortest bond.", "A label such as V1 counts that element's sites, in the structure's order.", "In our tests on oxides, the gap in r²SCAN with a U missed measured ones by 0.5 eV on average, and was about as often too wide as too narrow."], "caution": "Some of these results are doubtful; see the notes after them.", "values": {"magnetic_order": "ferromagnetic", "kind_of_order_is_decided_in_this_method": true, "net_moment_μB_per_formula_unit": 2.0, "magnetisation_T": 0.71, "site_moments_μB": {"V1": 1.53, "V2": 1.55, "V3": 1.54, "V4": 1.49, "V5": 1.53, "O1": -0.05, "O2": -0.06, "O3": -0.05, "O4": -0.05, "O5": -0.06}, "list_of_orders": [{"order": "parallel spins", "energy_meV_per_magnetic_atom": 0}, {"order": "spins opposed in none of the V2–V3 pairs at 3.08 Å, all of the V1–V3 pairs at 3.09 Å, none of the V4–V5 pairs at 3.10 Å, none of the V3–V4 pairs at 3.44 Å, all of the V1–V5 pairs at 3.80 Å, none of the V3–V5 pairs at 3.80 Å and none of the V2–V4 pairs at 3.80 Å", "energy_meV_per_magnetic_atom": 15.1}, {"order": "spins opposed in none of the V2–V3 pairs at 3.08 Å, all of the V1–V3 pairs at 3.09 Å, all of the V4–V5 pairs at 3.10 Å, none of the V3–V4 pairs at 3.44 Å, none of the V1–V5 pairs at 3.80 Å, all of the V3–V5 pairs at 3.80 Å and none of the V2–V4 pairs at 3.80 Å", "energy_meV_per_magnetic_atom": 17.1}, {"order": "spins opposed in all of the V2–V3 pairs at 3.08 Å, none of the V1–V3 pairs at 3.09 Å, none of the V4–V5 pairs at 3.10 Å, none of the V3–V4 pairs at 3.44 Å, none of the V1–V5 pairs at 3.80 Å, none of the V3–V5 pairs at 3.80 Å and all of the V2–V4 pairs at 3.80 Å", "energy_meV_per_magnetic_atom": 19.0}]}, "structure": {"cell": {"a": 6.538, "b": 6.564, "c": 12.294, "beta": 90.05}, "sites": [["V", "2a", 0, 0, 0], ["V", "2b", 0, 0.0611, 0.5], ["V", "4c", 0.0009, 0.061, 0.2492], ["V", "4c", 0.03, 0.5223, 0.6254], ["V", "4c", 0.0303, 0.5311, 0.1247], ["O", "2a", 0, 0.7124, 0], ["O", "2b", 0, 0.3448, 0.5], ["O", "4c", 0.0014, 0.3474, 0.2492], ["O", "4c", 0.1818, 0.0298, 0.8755], ["O", "4c", 0.185, 0.0367, 0.3745], ["F", "2a", 0, 0.3212, 0], ["F", "2b", 0, 0.7381, 0.5], ["F", "4c", 0.0017, 0.74, 0.2499], ["F", "4c", 0.2098, 0.0291, 0.1249], ["F", "4c", 0.211, 0.0527, 0.6254]], "relaxed_in": "r²SCAN+U (U = 1 eV on V)", "starting_structure": "a calculated one from the Alexandria database"}, "ground_state": {"method": "r²SCAN+U", "program": "dft", "energy_above_hull_meV_per_atom": 7}, "notes_on_the_results": {"notes": ["By their coarse meshes of k-points, the list's energies can be several meV off.", "The crystal lies 7 meV per atom above another structure of this formula, one from our own calculations in space group Pmn2_1.", "This is the lowest state found from 36 collinear starts. The list's distances and energies, per V, are from rougher runs with fewer k-points, on the structure relaxed from parallel spins. With the two compared states relaxed and with the full k-points, the best other state lies 14.8 meV per V higher. The list leaves out further states, from +19.4 up.", "The electrons with a U may settle in several states, and this is the lowest that a search found in this cell."]}}